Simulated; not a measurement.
{"formula": "Ag2HgSiS4", "space_group": "Pmn2_1", "property": "point defect", "of": {"defect": "Ag on Hg's site"}, "method": {"name": "r²SCAN supercell at one k-point, searched from several starting structures in PBEsol, corrected for its size, and set against HSE06's band edges", "program": "VASP 6.6.1, with our DFT code for the band edges and the permittivity, and pydefect 0.10.1 for the correction"}, "notes": ["Charges from +3 to −3 were calculated, in a supercell of 48 atoms whose images lie 9.7 Å apart. There, at one mean-value k-point, away from Γ, VASP relaxed 24 defect structures with PBEsol, and then, with r²SCAN, the best at each charge that the defect held. A relaxation stops, often at its first step in the second functional, once it is predicted to gain under 4 meV more in the first or 8 meV in the second, and that gain is counted. One that runs out of steps may have up to 50 meV left. The size correction (after Kumagai and Oba) uses a static permittivity of 9.7 to 16.7 by axis.", "Where Ag has a partly filled d or f shell, its levels are less sure, since r²SCAN misplaces such a shell.", "Only the nearest neighbours are listed, so longer bonds may be left out.", "The remaining notes are on the crystal's structure and ground state.", "r²SCAN puts Cu's and Ag's filled d levels too high, so such a compound's gap is typically 0.6 to 1.1 eV too narrow, and can close."], "caution": "Some of these results are doubtful; see the notes after them.", "values": {"host_band_gap_eV": 1.65, "stable_charges": [0, -1], "transition_levels": [{"charges": "0/-1", "above_valence_band_eV": 0.07, "below_conduction_band_eV": 1.58, "kind": "shallow acceptor"}], "formation_energy_with_fermi_level_at_valence_band_top_eV": {"+1": 1.05, "0": 0.63, "-1": 0.7, "-3": 4.84}, "formation_energy_with_fermi_level_in_mid_gap_eV": -0.13, "growth_for_these_energies": {"favours_the_defect": "most", "chemical_potentials_from_elements_at_0_K_eV": {"Ag": -0.28, "Hg": -0.57}, "in_equilibrium_with": ["elemental S", "solid SiS₂ from the Materials Project", "solid Ag₁₀Si₃S₁₁ from the Materials Project"]}, "opposite_growth": {"chemical_potentials_from_elements_at_0_K_eV": {"Ag": -0.08, "Hg": 0.0}, "in_equilibrium_with": ["elemental Hg", "solid HgS from the Materials Project", "solid SiS₂ from the Materials Project"], "adds_to_formation_energy_eV": 0.38}}, "structure": {"cell": {"a": 7.665, "b": 7.04, "c": 6.636}, "sites": [["Ag", "4b", 0.2412, 0.1707, 0], ["Hg", "2a", 0, 0.3673, 0.4858], ["Si", "2a", 0, 0.6756, 0.9825], ["S", "2a", 0, 0.3913, 0.8726], ["S", "2a", 0, 0.6852, 0.3037], ["S", "4b", 0.2252, 0.827, 0.8778]], "relaxed_in": "r²SCAN", "starting_structure": "a guess, made by putting other elements into another crystal's structure, and relaxing or resizing it with learned potentials"}, "ground_state": {"method": "r²SCAN", "program": "our DFT code", "energy_above_hull_meV_per_atom": 0, "magnetic_order": "none"}, "notes_on_the_results": {"notes": ["Aligned by the mean electrostatic potential, HSE06's valence-band top lies 0.50 eV below r²SCAN's, and its conduction-band bottom 0.23 eV above r²SCAN's, whose gap is 0.93 eV with the supercell's settings. These values leave out spin–orbit coupling, which hardly changes the ground state's gap. Unless it is said below, a deep level stays put while those edges move, so its depth changes by that edge's shift.", "The level (0/−1) is shallow: no deeper state of its hole was found by a search that began in PBEsol, and a hydrogen-like model with a calculated band mass of 0.89 free-electron masses binds it by roughly 0.074 eV. No positive state was found to be stable in the gap (though the crossing (+1/−1) lies only 0.17 eV inside the valence band).", "At a charge of −1, it has 4 S at 2.54 to 2.60 Å, where Hg had 4 S at 2.54 to 2.61 Å.", "At a charge of +1 it or the atoms near it can rearrange, but the best such structure that was found misses being stable by 0.42 eV where it comes nearest: it has 4 S at 2.47 to 2.87 Å, where Hg had 4 S at 2.54 to 2.61 Å, and lies 0.6 Å off the site, and one S atom has moved 1.2 Å towards the defect's site, and two S have formed a bond of 2.24 Å.", "These numbers aren't settled, and are only for information. With the Fermi level at the valence-band top, the formation energy came out at 1.45 eV at a charge of +2.", "With the Fermi level at the valence-band top, the formation energy is 2.09 eV at a charge of +3. By these runs that charge is never stable, and in a larger cell the defect may not keep it.", "With the Fermi level less than 0.95 eV below the conduction-band bottom its energy is below zero, so it would form until it had pushed the Fermi level back."], "on_the_method": {"known_error": "This sort of defect wasn't checked systematically, but donors' levels deeper than 0.1 eV were 0.4 eV from measured ones on average, and anion vacancies' 0.6 eV; formation energies were 0.5 eV off for Schottky and Frenkel pairs, nearly all in halides, and a like calculation of neutral oxygen vacancies was 0.8 eV off."}}, "run_times": {"this_property": ["Our DFT code, r²SCAN single point (16 atoms, 36 k-points): 14 s on 4 vCPUs (AMD EPYC).", "Our DFT code, HSE06 single point (16 atoms, 54 k-points): 2.8 min on 16 vCPUs (AMD EPYC).", "Our DFT code, r²SCAN single point with band energies (16 atoms, 54 k-points, bands at 4 k-points): 20 s on 4 vCPUs (AMD EPYC).", "Our DFT code, r²SCAN DFPT Γ-point phonons, permittivity and Born charges with their ground state (16 atoms, 72 k-points, 294-point k-mesh for the density and further k-points of its own for the field's response): 4.0 min on 16 vCPUs (AMD EPYC).", "Our DFT code, r²SCAN DFPT Γ-point phonons with their ground state (16 atoms, 250 k-points): 3.8 min on 16 vCPUs (AMD EPYC).", "pydefect, finite-size charge corrections, 27 runs: 2 to 3 s each on 4 vCPUs (AMD EPYC), summing to 64 s.", "Its runs, timed or not, include those on the perfect crystal, and any on an element, but not those behind its hull of competing phases."]}}